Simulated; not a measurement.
{"title": "First ligand exchange, on α-cristobalite SiO₂(101) with 4.9 single silanols per nm²: ZrCp(NMe₂)₃ binds at O–H and loses NMe₂ as HNMe₂", "sort": "first ligand exchange", "process": "Steps of this sort occur in a precursor's half-cycle of atomic layer deposition. These molecules and this surface are one of many combinations that were calculated for comparison, and need not be a working process.", "equation": "O–H* + ZrCp(NMe₂)₃ → O–Zr(C₅H₅)(NMe₂)₂* + HNMe₂", "notation": "A star marks what is bound to the surface. Cp is cyclopentadienyl and NMe₂ is dimethylamido.", "surface": "α-cristobalite SiO₂(101) with 4.9 single silanols per nm²", "molecules": ["ZrCp(NMe₂)₃, (cyclopentadienyl)tris(dimethylamido)zirconium", "HNMe₂, dimethylamine"], "series": [{"series": "on several surfaces: ZrCp(NMe₂)₃ binds at X–H and loses NMe₂ as HNMe₂", "what_changes": "the surface", "here": "α-cristobalite SiO₂(101) with 4.9 single silanols per nm²"}, {"series": "on α-cristobalite SiO₂(101) with 4.9 single silanols per nm²: M(C₅H₅)(NMe₂)₃ binds at O–H and loses NMe₂ as HNMe₂", "what_changes": "the central atom M", "here": "Zr"}, {"series": "on α-cristobalite SiO₂(101) with 4.9 single silanols per nm²: a precursor of Zr binds at O–H and loses NMe₂ as HNMe₂", "what_changes": "the rest of the precursor", "here": "ZrCp(NMe₂)₃"}, {"series": "on α-cristobalite SiO₂(101) with 4.9 single silanols per nm²: ZrCp(NMe₂)₃ binds at O–H and loses L as HL", "what_changes": "which ligand L reacts", "here": "NMe₂"}, {"series": "on α-cristobalite SiO₂(101) with 4.9 single silanols per nm²: ZrCp(NMe₂)₃ loses one NMe₂ after another, the first as it arrives from the gas", "what_changes": "the number of ligands already lost", "here": 0}], "method": {"slab": "The slab was cut from the bulk crystal, with two sheets of tetrahedra. Its lowest layers are held at the bulk's places, and their cut bonds are capped with H. Its top was annealed with the learned potential PET-MAD-S 1.6, and r²SCAN+rVV10 then chose among several forms. The cell has r²SCAN+rVV10's own lattice constants. For this record DFT relaxed all but the 40 held atoms of the slab's 112 (Si₃₂H₁₆O₆₄), in a periodic cell of 12.86 by 12.86 Å at 99° (1.63 nm²) that is 27.5 Å high.", "dft": "Plane-wave PAW DFT in our DFT code, with a cutoff of 540 eV (around which the plane waves fade out), the Γ point alone, Gaussian smearing of 0.01 eV and a dipole correction. Each gas is one molecule in a box, at the same cutoff. Structures were converged on r²SCAN+rVV10's own forces, to 0.03 eV/Å unless a doubt says otherwise, by our optimiser, in which a learned potential only chooses the next point. Each energy is then a single point with a search for lower electronic states, magnetic ones included. The values in HSE06-D3(BJ), rev-vdW-DF2, RPBE and ωB97M-V are such single points on r²SCAN+rVV10's structures, and not those methods' own minima or saddles. RPBE has no dispersion term, so can put a state that dispersion binds, as it does a large adsorbed molecule, far too high.", "search": "Paths were searched with the potential PET-MAD (PET-MAD-S 1.6, learned from r²SCAN without spin), with D3(BJ) added. From 16 choices of reacting atoms it relaxed 258 poses with the bonds half made, tried to climb from 33 of them to saddles, and drove the bonds from 20 other starts, and found 45 paths, repeats included. The choices were of these sorts: at an OH bonded to one Si, with that group's own hydrogen; at an OH bonded to one Si, with the proton of a neighbour, an OH bonded to one Si; at an OH bonded to one Si, with that group's own hydrogen, from a start that also touches an OH bonded to one Si. A second learned potential made 180 further searches for saddles and relaxed 200 poses of the adsorbed gas. The path that is given began as the second potential's proposal. 6 of the lowest paths were then tried in DFT. The record gives one that runs downhill from the gas if there is one, and otherwise the lowest, preferring those without side reactions. Each saddle has a negative curvature in DFT, and was followed down on both sides. A lower path, or another reaction altogether, may exist. Any barrier between the gas and the path's start wasn't searched for in DFT.", "zero_point_terms": "They are harmonic, from the vibrations of 13 atoms at and around the reacting bonds, with all the others held. Each is for r²SCAN+rVV10's own states, and needn't suit a method whose value is between others. None is given for a value whose free molecule isn't wholly among those atoms.", "warnings": "The optimiser's points go through the program's interface for dynamics, which can warn of a trajectory's energy whenever the search jumps to an unrelated structure. A real change of electronic state at a given structure shows against its single point, and is then listed as a doubt."}, "known_errors": ["This sort of step missed our check against measurements. Against 4 measured apparent activation energies, of silanes with silica's OH and of water with Al–CH₃, with zero-point terms added, r²SCAN+rVV10 was off by 0.27 eV on average (31% of their mean size), and too low in 2. On the same structures the error was 0.26 eV (30%) in HSE06-D3(BJ), 0.28 eV (33%) in rev-vdW-DF2, 0.48 eV (56%) in RPBE. Of 5 differences over 0.3 eV between those cases, r²SCAN+rVV10 had the right sign in 3, and was off by 0.45 eV (55%) on average. One reference was measured in supercritical CO₂, and one is our slope through two measured rates. No barrier of a metal precursor, or on a nitride, was checked. As a rough test of energies, one molecule's ligand exchanges in r²SCAN+rVV10 released this share of a whole cycle's measured heat, which includes the film's condensation: 72% for Al₂O₃.", "In 97 random steps of this kind, searched with one potential, a second search with twice the tries found a path more than 0.1 eV lower, or one with no barrier, in 16, where barriers averaged 0.9 eV. Three slower ones hadn't ended, and neither search can find a mechanism that wasn't among its routes.", "On our structures, mostly of non-metals, VASP's single points repeated 133 of r²SCAN+rVV10's barriers to 0.008 eV on average (1% of their mean size), and 159 reaction energies to 0.012 eV (1%). A finer k-mesh moved such values by under 0.01 eV on average (under 1%), and by 0.17 eV at most.", "Energies are electronic ones, extrapolated to no smearing, with no zero-point, thermal or entropy terms and no spin–orbit coupling. They hold for this slab and coverage, and the slab's size wasn't varied for this case."], "doubts": ["Some of these results are doubtful; see the notes after them."], "reacting_bonds": {"site_and_mechanism": "at an OH bonded to one Si, with that group's own hydrogen", "bonds_to_form": ["H109–N134", "Zr113–O105"], "bonds_to_break": ["O105–H109"], "bonds_free_to_break_or_stay": ["Zr113–N134"]}, "outcome": "One saddle was found on the path.", "values": [{"quantity": "barrier, for a later part of the step", "definition": "The energy of the saddle less that of the path's start.", "eV": {"r²SCAN+rVV10": 0.21, "HSE06-D3(BJ)": 0.22, "rev-vdW-DF2": 0.28, "RPBE": 0.51, "ωB97M-V": 0.16}, "agreement": "The slab's 4 methods with dispersion span 0.12 eV, or 57% of r²SCAN+rVV10's value.", "zero_point_term_to_add_eV": {"r²SCAN+rVV10": 0.01}}, {"quantity": "saddle's energy from the gas, for a later part of the step", "definition": "The energy of the saddle less that of the reactants apart. It's negative where the saddle lies below the gas's level.", "eV": {"r²SCAN+rVV10": -1.15, "HSE06-D3(BJ)": -1.12, "rev-vdW-DF2": -0.97, "RPBE": 0.62, "ωB97M-V": -1.2}, "agreement": "The slab's 4 methods with dispersion agree on the sign, and span 0.23 eV, or 20% of r²SCAN+rVV10's value. RPBE, without dispersion, has the opposite sign to r²SCAN+rVV10."}, {"quantity": "reverse barrier, for a part of the step", "definition": "The energy of the saddle less that of the path's end.", "eV": {"r²SCAN+rVV10": 0.35, "HSE06-D3(BJ)": 0.31, "rev-vdW-DF2": 0.24, "RPBE": -0.13, "ωB97M-V": 0.39}, "agreement": "The slab's 4 methods with dispersion span 0.15 eV, or 43% of r²SCAN+rVV10's value. RPBE, without dispersion, has the opposite sign to r²SCAN+rVV10.", "zero_point_term_to_add_eV": {"r²SCAN+rVV10": -0.03}}, {"quantity": "largest rise", "definition": "Each method's own largest rise from one state to a later one, between the reactants and the products, among the states that it calculated. In r²SCAN+rVV10 it's from the path's start to the saddle.", "eV": {"r²SCAN+rVV10": 0.21, "HSE06-D3(BJ)": 0.22, "rev-vdW-DF2": 0.28, "RPBE": 0.74, "ωB97M-V": 0.16}, "agreement": "The slab's 4 methods with dispersion span 0.12 eV, or 57% of r²SCAN+rVV10's value.", "zero_point_term_to_add_eV": {"r²SCAN+rVV10": 0.01}}, {"quantity": "adsorption energy", "definition": "The energy of the adsorbed complex less that of the reactants apart. It's negative where the gas binds, before it reacts. Only places near the reacting sites were searched.", "eV": {"r²SCAN+rVV10": -1.15, "HSE06-D3(BJ)": -1.18, "rev-vdW-DF2": -1.01, "RPBE": 0.32, "ωB97M-V": -1.11}, "agreement": "The slab's 4 methods with dispersion agree on the sign, and span 0.17 eV, or 15% of r²SCAN+rVV10's value. RPBE, without dispersion, has the opposite sign to r²SCAN+rVV10."}, {"quantity": "reaction energy", "definition": "The energy of the products apart less that of the reactants apart. It's negative where the step releases energy. The surface after was relaxed from this path's end, and may not be in its lowest form.", "eV": {"r²SCAN+rVV10": -1.53, "HSE06-D3(BJ)": -1.68, "rev-vdW-DF2": -1.41, "RPBE": -0.92, "ωB97M-V": -1.62}, "agreement": "The slab's 4 methods with dispersion agree on the sign, and span 0.27 eV, or 18% of r²SCAN+rVV10's value. RPBE, without dispersion, has the same sign as r²SCAN+rVV10."}, {"quantity": "reaction energy to the lowest product found", "definition": "The same equation's energy, to the lowest product of a separate search over sites and conformers, which a learned potential proposed and DFT relaxed. No path to that product was calculated. This case's series take this value. Its route or site, before it relaxed: at an OH bonded to one Si, with the proton of a neighbour, an OH bonded to one Si. In it O98 is bonded to Si74 and Zr113; H102 is bonded to O105; O105 is bonded to H102 and Si81. It's the lower of the two in r²SCAN+rVV10, but in RPBE the product of the plain reaction energy lies lower.", "eV": {"r²SCAN+rVV10": -1.83, "HSE06-D3(BJ)": -1.93, "rev-vdW-DF2": -1.69, "RPBE": -0.89, "ωB97M-V": -1.87}, "agreement": "The slab's 4 methods with dispersion agree on the sign, and span 0.24 eV, or 13% of r²SCAN+rVV10's value. RPBE, without dispersion, has the same sign as r²SCAN+rVV10."}, {"quantity": "reaction energy before anything leaves", "definition": "The energy of the path's end less that of the reactants apart.", "eV": {"r²SCAN+rVV10": -1.5, "HSE06-D3(BJ)": -1.43, "rev-vdW-DF2": -1.21, "RPBE": 0.74, "ωB97M-V": -1.6}, "agreement": "The slab's 4 methods with dispersion agree on the sign, and span 0.39 eV, or 26% of r²SCAN+rVV10's value. RPBE, without dispersion, has the opposite sign to r²SCAN+rVV10."}, {"quantity": "desorption energy of what leaves", "definition": "The energy of the products apart less that of the path's end. It includes the surface's relaxation afterwards, and no barrier to it was searched for.", "eV": {"r²SCAN+rVV10": -0.03, "HSE06-D3(BJ)": -0.25, "rev-vdW-DF2": -0.19, "RPBE": -1.67, "ωB97M-V": -0.02}, "agreement": "The slab's 4 methods with dispersion agree on the sign, and span 0.23 eV.", "zero_point_term_to_add_eV": {"r²SCAN+rVV10": -0.1}}], "notes": ["No rate is given, since the barrier or the vibrations that were calculated don't support one."], "states": {"about": "All of these are r²SCAN+rVV10's, unless a key names another method. An atom's number is its place in the cell, and a bonded neighbour is any atom within about 1.3 times the sum of the covalent radii, which at a saddle can be a mere contact. Energies count from the surface before the step, with any arriving gas far away. An imaginary wavenumber is from DFT's curvature along a direction that the optimiser's model gave, so its size is a lower limit. Stiff vibrations are the harmonic ones above 1300 cm⁻¹, of the atoms around the reacting bonds alone. A slab's gap and edges are those of the whole thin slab at its k-points, surface states and underside included, so they aren't the material's own. Where a molecule has no bound empty level, its LUMO is a state of its box. The dipole is the whole cell's, and is positive where its positive end is on top.", "in_order": [{"state": "the surface before the step", "is": "a minimum", "lengths_Å": {"O105–H109": 0.96}, "stiff_vibrations_per_cm": [3799], "bonded_neighbours_Å": {"O105": "H109 0.96, Si81 1.63", "H109": "O105 0.96"}, "bader_charges_e": {"O105": -1.45, "H109": 0.62}, "gap_eV": {"r²SCAN+rVV10": 6.72, "HSE06-D3(BJ)": 7.77}, "band_edges_from_the_vacuum_eV": {"r²SCAN+rVV10": {"highest_filled": -8.31, "lowest_empty": -1.59}, "HSE06-D3(BJ)": {"highest_filled": -9.17, "lowest_empty": -1.4}}, "dipole_e_Å": -0.08}, {"state": "the arriving gas", "is": "a molecule of ZrC₁₁H₂₃N₃", "lengths_Å": {"Zr113–N134": 2.07}, "bonded_neighbours_Å": {"Zr113": "N143 2.06, N125 2.06, N134 2.07, C117 2.54, C118 2.56, C116 2.57, C115 2.59, C114 2.59", "N134": "C133 1.44, C135 1.45, Zr113 2.07"}, "bader_charges_e": {"Zr113": 2.31, "N134": -1.25}, "homo_lumo_gap_eV": {"r²SCAN+rVV10": 3.54, "HSE06-D3(BJ)": 4.41}}, {"state": "the adsorbed complex", "is": "a minimum off the path, the lowest that was found with the gas whole, which may lie at another site", "energy_eV": -1.15, "lengths_Å": {"Zr113–N134": 2.17, "N134–H102": 1.49, "Zr113–H102": 2.98}, "bonded_neighbours_Å": {"H102": "O98 1.07", "Zr113": "N143 2.03, N125 2.04, N134 2.17, C117 2.50, C116 2.52, C115 2.57, C118 2.58, C114 2.62, C124 2.82", "N134": "C133 1.46, C135 1.47, Zr113 2.17"}, "bader_charges_e": {"H102": 0.61, "Zr113": 2.3, "N134": -1.25, "sum over the atoms from the gas": 0.16}, "gap_eV": {"r²SCAN+rVV10": 3.97, "HSE06-D3(BJ)": 4.84}, "dipole_e_Å": 0.74}, {"state": "the path's start", "is": "a minimum", "energy_eV": -1.36, "lengths_Å": {"H109–N134": 1.07, "Zr113–O105": 3.78, "O105–H109": 1.61, "Zr113–N134": 2.27}, "bonded_neighbours_Å": {"O105": "Si81 1.58", "H109": "N134 1.07", "Zr113": "N125 2.02, N143 2.03, N134 2.27, C116 2.51, C117 2.52, C115 2.53, C118 2.55, C114 2.57, C124 2.76", "N134": "H109 1.07, C133 1.48, C135 1.48, Zr113 2.27"}, "bader_charges_e": {"O105": -1.58, "H109": 0.5, "Zr113": 2.27, "N134": -1.21, "sum over the atoms from the gas": 0.37}, "gap_eV": {"r²SCAN+rVV10": 3.84, "HSE06-D3(BJ)": 4.71}, "dipole_e_Å": 1.05}, {"state": "the saddle", "is": "a saddle", "energy_eV": -1.15, "lengths_Å": {"H109–N134": 1.04, "Zr113–O105": 2.92, "O105–H109": 1.78, "Zr113–N134": 2.33}, "angles_deg": {"O105–H109–N134": 144, "Zr113–N134–H109": 94, "H109–O105–Zr113": 62, "N134–Zr113–O105": 60}, "imaginary_wavenumber_per_cm": 56, "bonded_neighbours_Å": {"O105": "Si81 1.58", "H109": "N134 1.04", "Zr113": "N143 2.04, N125 2.06, N134 2.33, C115 2.52, C116 2.52, C117 2.53, C118 2.56, C114 2.56", "N134": "H109 1.04, C133 1.47, C135 1.48, Zr113 2.33"}, "bader_charges_e": {"O105": -1.6, "H109": 0.46, "Zr113": 2.3, "N134": -1.18}, "gap_eV": {"r²SCAN+rVV10": 3.48, "HSE06-D3(BJ)": 4.37}, "dipole_e_Å": 0.73}, {"state": "the path's end", "is": "a minimum", "energy_eV": -1.5, "lengths_Å": {"H109–N134": 1.02, "Zr113–O105": 2.17, "O105–H109": 2.25, "Zr113–N134": 2.37}, "bonded_neighbours_Å": {"O105": "Si81 1.60, Zr113 2.17", "H109": "N134 1.02", "Zr113": "N143 2.10, N125 2.10, N134 2.37, O105 2.17, C115 2.58, C116 2.59, C114 2.60, C117 2.62, C118 2.63", "N134": "H109 1.02, C135 1.48, C133 1.48, Zr113 2.37"}, "bader_charges_e": {"O105": -1.56, "H109": 0.41, "Zr113": 2.37, "N134": -1.12}, "gap_eV": {"r²SCAN+rVV10": 3.16, "HSE06-D3(BJ)": 3.97}, "dipole_e_Å": 0.46}, {"state": "the surface after the step", "is": "a minimum", "lengths_Å": {"Zr113–O105": 2.03}, "bonded_neighbours_Å": {"O105": "Si81 1.59, Zr113 2.03", "Zr113": "N125 2.03, N143 2.06, O105 2.03, C117 2.52, C116 2.52, C115 2.54, C118 2.55, C114 2.57, C124 2.80"}, "bader_charges_e": {"O105": -1.54, "Zr113": 2.35}, "gap_eV": {"r²SCAN+rVV10": 3.81, "HSE06-D3(BJ)": 4.52}, "band_edges_from_the_vacuum_eV": {"r²SCAN+rVV10": {"highest_filled": -4.95, "lowest_empty": -1.14}, "HSE06-D3(BJ)": {"highest_filled": -5.52, "lowest_empty": -1.0}}, "dipole_e_Å": 0.39}, {"state": "the leaving gas", "is": "a molecule of C₂H₇N", "lengths_Å": {"H109–N134": 1.01}, "bonded_neighbours_Å": {"H109": "N134 1.01", "N134": "H109 1.01, C133 1.45, C135 1.45"}, "bader_charges_e": {"H109": 0.34, "N134": -1.03}, "homo_lumo_gap_eV": {"r²SCAN+rVV10": 5.15, "HSE06-D3(BJ)": 5.61}}]}, "structures": {"about": "Positions in Å of the reacting groups and the atoms that hold them, with the vacuum along +z. The slab is periodic in its plane, so two bonded atoms may be printed a cell apart. The minima and saddles are r²SCAN+rVV10's.", "the path's start": "Si81 4.96 12.18 12.79; O105 4.65 11.34 14.09; H109 5.80 11.37 15.21; Zr113 5.50 12.74 17.49; C114 6.53 12.27 19.81; C115 5.90 13.54 19.85; C116 6.61 14.41 18.99; C117 7.65 13.68 18.40; C118 7.60 12.35 18.89; H119 6.22 11.38 20.34; H120 5.03 13.79 20.44; H121 6.37 15.45 18.81; H122 8.37 14.06 17.68; H123 8.28 11.55 18.63; C124 3.23 11.27 17.00; N125 3.90 11.74 18.20; C126 3.24 11.31 19.41; H127 3.19 10.17 16.97; H128 2.20 11.65 16.91; H129 3.75 11.58 16.08; H130 3.21 10.22 19.48; H131 2.20 11.67 19.44; H132 3.76 11.70 20.29; C133 7.78 11.84 15.44; N134 6.51 11.35 16.01; C135 6.62 9.93 16.41; H136 8.59 11.72 16.16; H137 8.03 11.30 14.52; H138 7.68 12.90 15.18; H139 7.34 9.83 17.22; H140 5.64 9.58 16.76; H141 6.94 9.31 15.57; C142 3.60 14.49 15.75; N143 4.94 14.24 16.24; C144 5.85 15.25 15.72; H145 3.57 14.40 14.66; H146 3.26 15.50 16.01; H147 2.88 13.78 16.17; H148 5.85 15.21 14.62; H149 5.55 16.26 16.02; H150 6.87 15.08 16.05", "the saddle": "Si81 5.02 12.18 12.87; O105 4.80 11.42 14.24; H109 6.33 10.89 14.99; Zr113 5.43 12.39 16.92; C114 6.27 12.13 19.33; C115 5.55 13.34 19.25; C116 6.27 14.23 18.42; C117 7.42 13.56 17.95; C118 7.42 12.26 18.53; H119 5.98 11.25 19.88; H120 4.61 13.57 19.74; H121 5.97 15.24 18.16; H122 8.17 13.96 17.28; H123 8.18 11.51 18.39; C124 3.10 10.57 16.67; N125 3.84 11.32 17.68; C126 3.24 11.07 18.98; H127 3.09 9.50 16.92; H128 2.06 10.91 16.60; H129 3.57 10.67 15.69; H130 3.27 10.00 19.23; H131 2.18 11.36 18.97; H132 3.73 11.62 19.77; C133 8.25 11.39 15.46; N134 6.91 10.95 15.85; C135 6.90 9.62 16.49; H136 8.82 11.70 16.34; H137 8.81 10.60 14.97; H138 8.17 12.24 14.78; H139 7.43 9.66 17.44; H140 5.87 9.32 16.68; H141 7.37 8.88 15.85; C142 3.45 14.14 15.52; N143 4.85 14.04 15.88; C144 5.55 15.24 15.50; H145 3.35 14.32 14.44; H146 2.95 14.97 16.04; H147 2.91 13.22 15.76; H148 5.42 15.43 14.43; H149 5.17 16.13 16.03; H150 6.63 15.16 15.69", "the path's end": "Si81 5.15 12.14 12.92; O105 5.17 11.28 14.27; H109 6.97 10.13 14.99; Zr113 5.45 11.92 16.32; C114 6.23 11.62 18.79; C115 5.05 12.40 18.83; C116 5.33 13.65 18.25; C117 6.69 13.65 17.85; C118 7.23 12.40 18.19; H119 6.35 10.62 19.18; H120 4.09 12.10 19.23; H121 4.63 14.46 18.12; H122 7.21 14.47 17.38; H123 8.26 12.12 18.06; C124 3.02 10.06 15.83; N125 4.04 10.44 16.79; C126 3.76 9.69 18.00; H127 3.02 8.97 15.65; H128 2.01 10.31 16.21; H129 3.19 10.55 14.87; H130 3.73 8.61 17.78; H131 2.78 9.96 18.43; H132 4.52 9.84 18.77; C133 8.48 11.44 15.26; N134 7.36 10.63 15.79; C135 7.82 9.61 16.76; H136 8.83 12.14 16.02; H137 9.32 10.81 14.96; H138 8.13 12.01 14.40; H139 8.24 10.09 17.63; H140 6.96 9.01 17.07; H141 8.56 8.96 16.30; C142 3.39 13.89 15.48; N143 4.82 13.71 15.42; C144 5.48 14.98 15.31; H145 3.06 14.49 14.63; H146 3.04 14.41 16.39; H147 2.87 12.92 15.43; H148 5.09 15.54 14.45; H149 5.35 15.63 16.19; H150 6.56 14.85 15.15"}, "notes_on_the_results": {"doubts": ["At the path's start O105–H109 parted already. No saddle was located for that, and one may lie higher.", "One of the potential's lowest adsorbed complexes reacted as DFT relaxed it, by this step or another, so there may be a way with no barrier, or a deeper well before the saddle.", "The barrier counts from the path's start, in which a bond has already changed, and which lies 0.21 eV below the whole adsorbed gas."]}, "run_times": ["search for the step's paths with the learned potential PET-MAD and D3(BJ) (150 atoms): 4,652 s on 16 vCPUs (Intel Xeon).", "first guesses at the step's saddles with the learned potential PET-MAD and D3(BJ) (150 atoms): 724 s on 16 vCPUs (AMD EPYC).", "searches for saddles and their ends with a learned potential, and not DFT, 3 runs (150 atoms): 45 to 221 s each on one shared H100.", "turning groups about their bonds, with no energies: 3 s on 4 vCPUs (AMD EPYC).", "relaxations with a learned potential, and not DFT, 2 runs (140 to 150 atoms): 44 to 45 s each on one shared H100.", "checks of the proposed structures with the learned potential PET-MAD and D3(BJ), 2 runs (150 atoms): 107 to 370 s each on 8 vCPUs (AMD EPYC, Intel Xeon).", "r²SCAN+rVV10 relaxation in our DFT code, with the learned potential PET-MAD choosing the steps, 10 runs (112 to 150 atoms): 40 to 238 s each on 16 vCPUs (AMD EPYC, Intel Xeon).", "r²SCAN+rVV10 single point in our DFT code, with a search for lower electronic states, 13 runs (112 to 150 atoms): 43 to 158 s each on 16 vCPUs (AMD EPYC, Intel Xeon).", "r²SCAN+rVV10 relaxation of a molecule in our DFT code, with the learned potential PET-MAD choosing the steps (38 atoms): 38 s on 16 vCPUs (AMD EPYC).", "r²SCAN+rVV10 single point of a molecule in our DFT code, with a search for lower electronic states (38 atoms): 39 s on 16 vCPUs (AMD EPYC).", "r²SCAN+rVV10 search for saddles and their ends in our DFT code, with the learned potential PET-MAD choosing the steps (150 atoms): 4,231 s on 16 vCPUs (AMD EPYC).", "search for the lowest product with the learned potential PET-MAD and D3(BJ) (150 atoms): 749 s on 16 vCPUs (Intel Xeon).", "r²SCAN+rVV10 relaxation of a molecule in our DFT code, with the learned potential PET-MAD choosing the steps, 2 runs (10 atoms): 24 to 41 s each on 8 vCPUs (AMD EPYC).", "r²SCAN+rVV10 single point of a molecule in our DFT code, with a search for lower electronic states, 2 runs (10 atoms): 23 to 35 s each on 8 vCPUs (AMD EPYC).", "rev-vdW-DF2 single point in our DFT code, with a search for lower electronic states, 3 runs (112 to 150 atoms): 34 to 74 s each on 16 vCPUs (AMD EPYC, Intel Xeon).", "RPBE single point in our DFT code, with a search for lower electronic states, 3 runs (112 to 150 atoms): 29 to 51 s each on 16 vCPUs (AMD EPYC).", "HSE06-D3(BJ) single point in our DFT code, with a search for lower electronic states, 2 runs (112 to 140 atoms): 18 s each on one H200.", "ωB97M-V single point in our DFT code, with a search for lower electronic states, 2 runs (112 to 140 atoms): 29 to 30 s each on one H200.", "rev-vdW-DF2 single point of a molecule in our DFT code, with a search for lower electronic states (38 atoms): 43 s on 16 vCPUs (Intel Xeon).", "RPBE single point of a molecule in our DFT code, with a search for lower electronic states (38 atoms): 23 s on 16 vCPUs (Intel Xeon).", "HSE06-D3(BJ) single point of a molecule in our DFT code, with a search for lower electronic states (38 atoms): 10 s on one H200.", "ωB97M-V single point of a molecule in our DFT code, with a search for lower electronic states (38 atoms): 20 s on one H200.", "rev-vdW-DF2 single point of a molecule in our DFT code, with a search for lower electronic states (10 atoms): 27 s on 8 vCPUs (AMD EPYC).", "RPBE single point of a molecule in our DFT code, with a search for lower electronic states (10 atoms): 12 s on 8 vCPUs (AMD EPYC).", "HSE06-D3(BJ) single point of a molecule in our DFT code, with a search for lower electronic states (10 atoms): 25 s on 8 vCPUs (AMD EPYC).", "ωB97M-V single point of a molecule in our DFT code, with a search for lower electronic states (10 atoms): 101 s on 8 vCPUs (Intel Xeon).", "rev-vdW-DF2 single points on 4 structures in our DFT code, with a search for lower electronic states (150 atoms): 232 s on 16 vCPUs (AMD EPYC).", "RPBE single points on 4 structures in our DFT code, with a search for lower electronic states (150 atoms): 201 s on 16 vCPUs (AMD EPYC).", "HSE06-D3(BJ) single points on 4 structures in our DFT code, with a search for lower electronic states (150 atoms): 56 s on one H200.", "ωB97M-V single points on 4 structures in our DFT code, with a search for lower electronic states (150 atoms): 132 s on one H200.", "r²SCAN+rVV10 force constants by finite differences in our DFT code, 7 runs (38 to 150 atoms): 117 to 1,165 s each on 16 vCPUs (AMD EPYC, Intel Xeon).", "r²SCAN+rVV10 force constants by finite differences in our DFT code (10 atoms): 280 s on 8 vCPUs (Intel Xeon).", "HSE06-D3(BJ) single point in our DFT code, with a search for lower electronic states (150 atoms): 21 s on one H100.", "ωB97M-V single point in our DFT code, with a search for lower electronic states (150 atoms): 35 s on one H100."]}